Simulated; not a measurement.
{"formula": "SrPt2SnSb", "space_group": "P2_1/m", "property": "electric field gradients and quadrupole couplings", "method": {"name": "r²SCAN", "program": "dft", "known_error": "These runs use's own PAW data, which differ from the ground state's."}, "notes": ["The gradients are for atoms at rest. Vzz is the tensor's principal value of largest size. A coupling is the size of eQVzz/h, for the isotope's tabulated quadrupole moment Q (Stone, IAEA, INDC(NDS)-0833, 2021). A site's number counts its element's sites in the structure's order.", "Spin–orbit coupling is left out, which can move the gradients at and beside Pt, Sn and Sb. In our tests it moved some heavy elements' by next to nothing, and Bi's in Bi₂Se₃ by over half."], "caution": "Some of these results are doubtful; see the notes after them.", "values": {"sites": {"Sr": {"Vzz_1e21_V_per_m2": 2.29, "asymmetry": 0.76, "isotope": "87Sr", "quadrupole_coupling_size_MHz": 16.9, "highest_NQR_line_MHz": 2.69}, "Pt1": {"Vzz_1e21_V_per_m2": -3.21, "asymmetry": 0.91, "Vzz_axis": "along c (towards a neighbouring Sb)"}, "Pt2": {"Vzz_1e21_V_per_m2": -8.31, "asymmetry": 0.53, "Vzz_axis": "along b"}, "Sn": {"Vzz_1e21_V_per_m2": -10.3, "asymmetry": 0.19}, "Sb": {"Vzz_1e21_V_per_m2": 4.11, "asymmetry": 0.16, "isotope": "121Sb", "quadrupole_coupling_size_MHz": 54.0, "highest_NQR_line_MHz": 16.1}}}, "structure": {"cell": {"a": 4.688, "b": 4.62, "c": 10.682, "beta": 91.97}, "sites": [["Sr", "2e", 0.2404, 0.25, 0.2436], ["Pt", "2e", 0.2621, 0.25, 0.6283], ["Pt", "2e", 0.8062, 0.25, 0.0027], ["Sn", "2e", 0.7525, 0.25, 0.5011], ["Sb", "2e", 0.2916, 0.25, 0.8765]], "relaxed_in": "r²SCAN", "starting_structure": "a calculated one from the Open Quantum Materials Database"}, "ground_state": {"method": "r²SCAN", "program": "dft", "energy_above_hull_meV_per_atom": 16, "magnetic_order": "none"}, "notes_on_the_results": {"notes": ["By Löwdin's projections in the DFT code, Pt1's d orbitals hold 9.09 electrons, and dxy + dx²−y² − (dxz + dyz)/2 − dz² is −0.05, with z along the axis of Vzz; Pt2's d orbitals hold 9.13 electrons, and dxy + dx²−y² − (dxz + dyz)/2 − dz² is +0.02, with z along the axis of Vzz. These counts move charge from anions to cations, so they compare only between sites with like neighbours, and to about 0.03 electron. A positive imbalance makes Vzz more positive, but uneven p orbitals, which aren't counted, often outweigh it.", "The gradient at Pt1 and Pt2 is what is left of large parts that cancel.", "At Sr, Sn and Sb, a coarser mesh of k-points may change the gradient by up to a quarter, or by 0.04 × 10²¹ V/m² where it is small.", "We haven't compared a gradient at Pt1 and Pt2 with measurement, so the known error doesn't cover it.", "Where the asymmetry is near 1, Vzz's sign and axis say little."]}, "run_times": {"this_property": ["r²SCAN single point with electric field gradients (10 atoms, 1,728 k-points): 50 s on 16 vCPUs (Intel Xeon).", "r²SCAN single point with electric field gradients on a coarser k-mesh as a check (10 atoms, 784 k-points): 2.7 min on 4 vCPUs (Intel Xeon).", "r²SCAN single point (10 atoms, 384 k-points): 20 s on 16 vCPUs (AMD EPYC).", "Together these used 30 vCPU-minutes."]}}